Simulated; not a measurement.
{"formula": "GeV4Se4S4", "space_group": "F-43m", "property": "magnetic ground state among collinear orders", "method": {"name": "r²SCAN", "program": "dft", "known_error": "On metals of V to Ni other than oxides and halides in our tests, it told rightly whether a magnet has a net moment or is an antiferromagnet in 82 of 96, made strong magnets' net moments 14% too large on average, and gave moments to 13 of 22 that have no magnetic order. Its competing phases and elements may have used any of our builds. Put on one zero, their energies agreed within 0.13 meV per atom in nine of ten, but about one magnetic run in fifty ended in another state."}, "notes": ["The moments are spins alone, and a site's is that within a sphere whose radius is about 0.4 of its atom's shortest bond.", "The polarisation is averaged over about 0.1 eV.", "Moments that are too large can reverse the polarisation's sign, as they do in iron.", "In our tests r²SCAN made most magnetic metals' net moments too large, a few by over half. A weak moment can be several times too large, and even a large one may not be real.", "Without a U, r²SCAN can turn an insulating sulfide or selenide with moments into a metal, as r²SCAN did GaV₄S₈ in our tests, though most such metals had no gap in HSE06 either."], "caution": "Some of these results are doubtful; see the notes after them.", "values": {"magnetic_order": "ferromagnetic", "kind_of_order_is_decided_in_this_method": true, "net_moment_μB_per_formula_unit": 7.15, "magnetisation_T": 0.33, "site_moments_μB": {"V": 1.69, "Se": -0.12, "S": -0.06}, "spin_polarisation_at_fermi_level_percent": 69, "list_of_orders_from_another_structure_or_filling": [{"order": "parallel spins", "energy_meV_per_magnetic_atom": 0}, {"order": "spins opposed in none of the V–V pairs at 3.14 Å, none at 3.27 Å and all at 3.86 Å", "energy_meV_per_magnetic_atom": 17.6}, {"order": "spins opposed in none of the V–V pairs at 3.14 Å, none at 3.27 Å and half at 3.86 Å", "energy_meV_per_magnetic_atom": 18.9}, {"order": "spins opposed in none of the V–V pairs at 3.14 Å, all at 3.27 Å and none at 3.86 Å", "energy_meV_per_magnetic_atom": 51}, {"order": "spins opposed in all of the V–V pairs at 3.14 Å, half at 3.27 Å and half at 3.86 Å", "energy_meV_per_magnetic_atom": 122}]}, "structure": {"cell": {"a": 10.05}, "sites": [["Ge", "4a", 0, 0, 0], ["V", "16e", 0.3866, 0.3866, 0.3866], ["Se", "16e", 0.6295, 0.6295, 0.6295], ["S", "16e", 0.1368, 0.1368, 0.1368]], "relaxed_in": "r²SCAN", "starting_structure": "a calculated one from the Open Quantum Materials Database"}, "ground_state": {"method": "r²SCAN", "program": "dft", "energy_above_hull_meV_per_atom": 74}, "notes_on_the_results": {"notes": ["By their coarse meshes of k-points, the list's energies can be several meV off.", "The runs in the list of orders had another structure, spin state or filling of the orbitals than the ground state, so their energies don't measure the coupling of its spins.", "This is the lowest state found from 21 collinear starts. The list's distances and energies, per V, are from rougher runs with fewer k-points, on one structure close to the final one. With the two compared states relaxed and with the full k-points, the best other state (spins opposed in all of the pairs at 3.14 Å, half at 3.27 Å and none at 3.86 Å) lies 35 meV per V higher. The list leaves out further states, from +63 up.", "Parallel spins gain 24 meV per V on leaving the crystal's symmetry, under which the electrons share a degenerate level's orbitals equally. That comes from filling some of those orbitals rather than others, together with the distortion, and mostly from the filling if the atoms hardly move.", "A distortion to a lower symmetry strains the crystal by up to 0.8% and shifts atoms by up to 0.06 Å, which is averaged out in the structure that is given. Before that averaging, V has 3 Se (2 at 2.43 and 1 at 2.50 Å).", "It isn't a half-metal: the majority spin has a gap of 0.25 eV, but the Fermi level lies 0.28 eV above it."]}}